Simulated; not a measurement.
{"film": "amorphous InGaZnO₄ of low density (5.24 g/cm³)", "defect": "one added H", "method": "Plane-wave PAW DFT in VASP 6.6.1, with the potentials In_d, Ga_d_GW, Zn, O and H, at 450 eV, in a periodic amorphous cell of about 72 metal atoms, made self-consistent at the one k-point (¼, ¼, ¼). Each run begins with a rough one in PBEsol, which in a charged cell gives a BRMIX warning, as it starts from neutral atoms. Every run is a single point at a structure that r²SCAN relaxed in our DFT code, in a cell that a learned potential had quenched. A defect's structure is a minimum from a search about one site. It needn't be the lowest there, nor its charge the stable one. The cell has one defect for about 100 O, and a uniform background cancels any charge. Its O are matched to the perfect film's by the least movement, which also names any vacant site, and a distance from the defect is from the nearest of that site and its H. r²SCAN and LAK are meta-GGAs, and HSE06 is a screened hybrid. A quadrupole coupling, as NMR sees it, is C_Q = eQV_zz/h, where V_zz is the largest principal value in size of the electric field gradient at the nucleus, with the atoms at rest and no spin. η is that tensor's asymmetry, from 0 to 1, and near 1 the sign of C_Q means little. Q is 2.85783 for ²H, −25.58 for ¹⁷O, 772 for ¹¹⁵In, 107 for ⁷¹Ga and 122 for ⁶⁷Zn, in mb (Pyykkö, Mol. Phys. 116, 1328, 2018), the last good to 8%. The cores are frozen, so their polarisation is left out. The atoms described are any H, any hydroxyl's O, the nearest metal to any H on metal and, where electrons are trapped, the nearby metal or pair of metals whose spheres gain most s electrons in r²SCAN. Beside an H, those must also match the metals that hold the electrons in our DFT code. If that leaves no O or no metal, the most changed one is added, which is that within 4 Å whose 1s level the defect moves most, up or down. In, Ga and Zn count as bonded to O within 2.65, 2.35 and 2.5 Å, and to H within 2.45, 2.2 and 2.25, and H to O within 1.3.", "film's_making": "The film is modelled by 8 cubic, periodic and stoichiometric cells of 168 atoms, with no surface and no hydrogen of their own. A learned potential cooled each from a melt, at 10 K/ps from 1,900 to 700 K, in a swollen box that it then released, which left it less dense, with wider voids. r²SCAN relaxed the cells to zero pressure, though a cube keeps a shear stress of about 1 GPa, and aged them: it put a vacancy (neutral, and +2) or a proton at each O, or a hydride beside each metal atom, relaxed, undid that and relaxed again, and kept any form that was over 0.04 eV lower with no O–O or metal–metal bond. A wider search can still find lower ones. A sputtered or ALD film isn't made so, and its structure may differ.", "known_errors": "Against PySCF's r²SCAN with all electrons in 11 small molecules, the gradients at In, Ga and Zn were on average 10 to 12% too small with the usual potentials, and 2 to 4% with semicore ones, which free the next s and p shells. With either they were about 4% too small at O, and 3% too large at H. In four cells of amorphous InGaZnO₄, semicore potentials raised In's by 10%, Ga's by 9% and Zn's by 4%. No value here is corrected for that. In five defects' cells with the usual potentials, a cutoff of 600 eV or four k-points moved an element's in r²SCAN by under 1% on average. No larger cell was tried, and no second code has repeated a film.", "lab_check": "Against seven measured couplings of Zn, Ga and O in crystalline oxides and hydroxides, r²SCAN's median miss was 20%, which misses our bar of 15%, LAK's 20% and HSE06's 18%. r²SCAN's were 20 to 26% too small at three Ga, 43% at the one Zn, and up to 17% too large at three O. With semicore potentials, which we tried afterwards, its median miss was 18%. We found none at In or H, or in a film.", "series": "Quadrupole couplings: added H atoms in amorphous InGaZnO₄ of low density (5.24 g/cm³)", "cell": {"name": "cell 1, site 110", "atoms_with_no_defect": "In24 Ga24 Zn24 O96", "side_Å": 13.43, "film's_density_g/cm³": 5.24}, "charge": "−1", "hydrogen_is": "H on metal", "atoms_within_4_Å_of_the_defect_or_described_below,_by_their_numbers_in_this_cell,_xyz_in_Å": "H 168: 0.00 0.00 0.00; Zn 63: -0.93 -1.15 0.75; Zn 69: 1.26 0.79 -0.94; O 82: 2.46 -0.71 -1.09; O 148: -2.80 -0.92 0.09; O 165: 1.81 2.41 0.11; O 110: -1.32 -0.78 2.70; O 156: 2.41 -0.99 1.98; O 143: -0.91 -3.12 0.73; Ga 36: 2.81 -1.79 0.34; O 100: 0.23 2.01 2.71; O 113: 1.24 1.65 -2.70; O 126: -1.52 -1.90 -2.50; In 21: -2.93 -0.32 -1.91; In 2: 1.92 0.71 3.00; Zn 66: 0.67 3.34 1.33; O 119: -1.20 3.17 -1.54; Zn 71: -3.27 -0.41 2.10; O 149: 1.84 -3.42 0.57", "about_this_form": ["This form came from a search for H on metal, which usually isn't the lowest at this charge: in r²SCAN a hydroxyl beside a metal–metal bond is often lower.", "The film doesn't go back once this defect is undone, so its changes include a lasting rearrangement."], "nuclei": [{"nucleus": "²H of atom 168", "is": "an H on metal", "neighbours_(and_how_many_O_each_metal_has)": "Zn at 1.66 Å (3 O), Zn at 1.75 Å (3 O); nearest O at 2.79 and 2.95 Å", "C_Q_MHz": {"r²SCAN": 0.08, "LAK": 0.083, "HSE06": 0.084}, "η": {"r²SCAN": 0.02, "LAK": 0.01, "HSE06": 0.01}}, {"nucleus": "¹⁷O of atom 165", "is": "the most changed O within 4 Å", "neighbours_(and_how_many_O_each_metal_has)": "Ga at 1.84 Å (4 O), Zn at 1.91 Å (4 O), Zn at 2.01 Å (3 O)", "from_the_defect_Å": 3.02, "in_the_perfect_film": "Zn at 1.85 Å (3 O), Zn at 1.91 Å (4 O), In at 2.12 Å (5 O)", "moved_from_there_Å": 1.17, "in_the_perfect_film_in_r²SCAN": {"C_Q_MHz": 4.54, "η": 0.55}, "C_Q_MHz": {"r²SCAN": 4.12, "LAK": 3.75, "HSE06": 4.3}, "η": {"r²SCAN": 0.39, "LAK": 0.43, "HSE06": 0.4}}, {"nucleus": "⁶⁷Zn of atom 63", "is": "the nearest metal to an H on metal", "neighbours": "O at 1.97, 2.00 and 2.03 Å; H at 1.66 Å; nearest metal Zn at 2.80 Å", "from_the_defect_Å": 1.66, "in_the_perfect_film": "O at 1.90, 1.92, 2.03 and 2.05 Å; nearest metal In at 3.13 Å", "moved_from_there_Å": 1.88, "in_the_perfect_film_in_r²SCAN": {"C_Q_MHz": 25.3, "η": 0.68}, "C_Q_MHz": {"r²SCAN": -12.9, "LAK": -13.0, "HSE06": -13.6}, "η": {"r²SCAN": 0.24, "LAK": 0.23, "HSE06": 0.25}}], "other_atoms_within_4_Å": {"columns": "the atom (and its neighbours), its distance from the defect in Å, C_Q in MHz in the perfect film in r²SCAN, the same here in r²SCAN, LAK and HSE06, and η here in r²SCAN", "rows": ["Zn 69 (3 O and 1 H, was 3 O) 1.75 52.5 17.1 17.3 17.5 0.75", "O 82 (Ga2Zn) 2.78 4.66 5.04 4.56 5.23 0.59", "O 148 (InZn3, was In2Zn2) 2.95 -3.23 3.13 2.92 3.30 0.89", "O 110 (InGaZn2, was InGaZn) 3.10 4.59 -3.00 -2.82 -3.12 0.86", "O 156 (In2Ga) 3.27 5.05 5.79 5.34 6.04 0.82", "O 143 (InGaZn) 3.33 5.52 4.89 4.52 5.06 0.56", "Ga 36 (4 O) 3.35 -11.2 14.4 14.6 15.1 0.95", "O 100 (In2Zn2) 3.38 -3.23 4.27 4.01 4.42 0.30", "O 113 (GaZn2) 3.40 3.87 4.25 3.93 4.43 0.37", "O 126 (In2Ga) 3.49 4.71 5.27 4.78 5.56 0.26", "In 21 (5 O) 3.51 -239 -197 -196 -208 0.21", "In 2 (5 O) 3.63 227 -338 -333 -361 0.29", "Zn 66 (4 O) 3.65 36.0 29.1 29.8 29.8 0.70", "O 119 (InGaZn) 3.72 4.18 4.36 4.04 4.51 0.74", "Zn 71 (4 O) 3.91 30.6 -31.5 -31.6 -32.9 0.28", "O 149 (Ga3) 3.93 4.99 5.16 4.77 5.38 0.47"]}, "run_times": ["r²SCAN ground state, with core levels and field gradients, in VASP, 2 runs (168 to 169 atoms): 537 to 1,159 s each on 16 vCPUs (AMD EPYC, Intel Xeon).", "LAK ground state, with core levels and field gradients, in VASP (169 atoms): 867 s on 16 vCPUs (AMD EPYC).", "HSE06 ground state, with core levels and field gradients, in VASP (169 atoms): 3,921 s on 16 vCPUs (AMD EPYC)."]}